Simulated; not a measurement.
{"formula": "Rb2ThBr4Cl2", "space_group": "C2/m", "property": "relaxed structure and formation energy", "method": {"name": "r²SCAN+rVV10", "program": "our DFT code"}, "notes": ["The values with spin–orbit coupling rest on a further run, with no atom moved. All the others leave it out. In our tests on ThN and ThTe, the coupling raised the formation energy by 0.01 eV per atom in our DFT code, but by 0.06 and 0.03 in VASP.", "The hull is built from a list of measured and predicted phases of these elements, in the same method. Most of those were relaxed by a learned potential and then loosely by DFT, which in a few left the potential's cell as it was.", "In our tests the cohesive energies of Th to Cm missed by up to 1 eV per atom.", "The formation energy is relative to bcc Rb, fcc Th, solid Br₂ and Cl₂ molecules.", "Our list of phases has no other structure of this formula, so none was compared.", "Thorium has no stable isotope, so this crystal is radioactive.", "The gap of a halide in r²SCAN+rVV10 is typically 25 to 35% too narrow, by our tests."], "structure": {"cell": {"a": 13.061, "b": 7.726, "c": 7.93, "beta": 128.11}, "sites": [["Rb", "4i", 0.247, 0, 0.7633], ["Th", "2a", 0, 0, 0], ["Br", "8j", 0.0378, 0.2573, 0.2897], ["Cl", "4i", 0.2527, 0, 0.1844]], "relaxed_in": "r²SCAN+rVV10", "before_relaxation": {"source": "a calculated one, made by putting other elements into a structure from the Materials Project or the Crystallography Open Database and relaxing it with the learned potential PET-OMat", "space_group": "C2/m", "cell": {"a": 13.864, "b": 8.069, "c": 8.128, "beta": 125.61}, "sites": [["Rb", "4i", 0.2431, 0, 0.7376], ["Th", "2a", 0, 0, 0], ["Br", "8j", 0.0501, 0.2486, 0.2904], ["Cl", "4i", 0.2276, 0, 0.1317]]}}, "values": {"formation_energy_eV_per_atom": -2.172, "energy_above_hull_meV_per_atom": 34, "cohesive_energy_eV_per_atom": 4.01, "band_gap_eV": 4.59, "gap_is_direct": true, "least_direct_gap_eV": 4.59, "density_g_per_cm3": 4.18, "volume_Å3_per_atom": 34.98, "magnetic_order": "none", "formation_energy_with_spin_orbit_eV_per_atom": -2.171, "band_gap_with_spin_orbit_eV": 4.51, "least_direct_gap_with_spin_orbit_eV": 4.51, "dimensions_of_bonding": 3, "is_polar": false, "nearest_neighbours_Å": {"Th–Cl": 2.66, "Th–Br": 2.84, "Rb–Cl": 3.29}, "neighbours": {"Rb": "3 Cl (1 at 3.29 and 2 at 3.89 Å) and 8 Br at 3.59 to 4.01 Å [1 more Cl at 4.64 Å]", "Th": "2 Cl at 2.66 Å and 4 Br at 2.84 Å [ThCl₂Br₄ octahedron]", "Br": "1 Th at 2.84 Å and 4 Rb at 3.59 to 4.01 Å", "Cl": "1 Th at 2.66 Å and 3 Rb (1 at 3.29 and 2 at 3.89 Å)"}, "lowest_mixture_of_other_formulas": [{"formula": "Rb2ThBr6", "space_group": "C2/c", "share_of_atoms": 0.667, "formation_energy_eV_per_atom": -2.041, "structure_is_from": "our own calculations"}, {"formula": "Rb2ThCl6", "space_group": "C2/c", "share_of_atoms": 0.333, "formation_energy_eV_per_atom": -2.536, "structure_is_by_analogy": true}], "energy_above_that_mixture_meV_per_atom": 34}, "notes_on_the_results": {"notes": ["DFT reaches this structure both by itself and after a learned potential has taken the relaxation's first steps. No distortion of lower symmetry was looked for, except any that an order of spins or orbitals brings, so the crystal may be unstable against one.", "No moments survive from a start with parallel spins.", "The band gap is direct, at Γ."], "on_the_method": {"known_error": "On compounds with a large volume per atom in our tests, it missed measured formation enthalpies by 0.06 eV per atom and volumes by 1.7% on average. Its competing phases and elements may have used any of our builds. Put on one zero, their energies agreed within 0.13 meV per atom in nine of ten, but about one magnetic run in fifty ended in another state."}}, "run_times": {"relaxation_and_ground_state": ["The learned potential PET-MAD, first guess at the structure, which DFT may not use (9 atoms): 12 s on 4 vCPUs (AMD EPYC).", "Our DFT code, r²SCAN+rVV10 single point, 4 runs (9 atoms): from 7 s (24 k-points) to 14 s (3×3×3 k-mesh, spin-polarised) on 4 vCPUs (AMD EPYC), summing to 47 s.", "Our DFT code, r²SCAN+rVV10 relaxation, 3 runs (9 atoms): from 13 s (24 k-points, 2 steps) to 25 s (3×3×3 k-mesh, 8 steps) on 4 vCPUs (AMD EPYC), summing to 56 s.", "Our DFT code, r²SCAN+rVV10 single point with band energies (9 atoms, 3×3×3 k-mesh, bands at 77 k-points): 9 s on 16 vCPUs (AMD EPYC).", "Our DFT code, r²SCAN+rVV10 single point with band energies (9 atoms, 3×3×3 k-mesh, bands at 5 k-points): 10 s on 4 vCPUs (AMD EPYC).", "Our DFT code, r²SCAN+rVV10+SOC single point with band energies (9 atoms, 24 k-points, bands at 10 k-points): 9 s on 16 vCPUs (AMD EPYC).", "Together these used 13 vCPU-minutes."]}}